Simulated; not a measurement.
{"formula": "PbFe2I8", "space_group": "C2/m", "property": "orbital make-up of the electronic states", "method": {"name": "r²SCAN+U+rVV10 (U = 2.5 eV on Fe), with Löwdin's projections of the states", "program": "our DFT code", "known_error": "In our tests on eleven compounds of Cr to Ni, VASP's U, which acts on other orbitals than our DFT code's, gave the d states 1 to 9 points more of the valence edge, in one made the lowest empty state another band's, and moved the d states' centre up by up to 0.4 eV and the anion's p down by up to 0.6 in the five where those were compared, while another choice of orbitals often changes a share by 10 to 60% of itself."}, "notes": ["Our DFT code projects the states on free atoms' orbitals, made orthogonal by Löwdin's method, and our own script averages over energy, so counts and shares are approximate.", "A shell's centre is the mean energy of the middle 80% of its filled states, over all its element's atoms, and its marks are the means around their 10% and 90% points. Its count includes its share of the bonds, so a formally empty shell has one too.", "Energies are from the valence-band top, and states are counted down to −12 eV, or −17 for Pb 6s, Pb 6p and I 5p. A shell may have gaps between its marks, so its centre is a mean and needn't be a level. Weight in a distant band can pull a mark far out, and the centre too.", "The U lowers the filled states of the shell that it acts on and raises the empty ones, so these figures depend on its size.", "The shares of the highest filled and the lowest empty state are means over any states that are degenerate with them. Those within 0.3 eV can differ, since a flatter band nearby can outweigh that state.", "The rest of the states lies in shells that aren't named, such as most elements' outer s, or in no orbital, as between the atoms. Most metals' empty p shells aren't projected on, so their neighbours' counts and shares take in part of that weight.", "These states are calculated without spin–orbit coupling, which would split I 5p and Pb 6p.", "The remaining notes are on the crystal's structure and ground state.", "In our tests on five chlorides and bromides, the gap in r²SCAN with a U was up to 1.5 eV too narrow.", "With spin–orbit coupling a gap in r²SCAN+U+rVV10 is usually too narrow, so it needn't be nearer the real one than the gap without.", "r²SCAN+U+rVV10 can choose the wrong magnetic order, or give one to a crystal that really has none."], "caution": "The crystal's structure or ground state is in some doubt; see the notes after the results.", "structure": {"cell": {"a": 15.198, "b": 8.535, "c": 7.092, "beta": 94.62}, "sites": [["Pb", "2a", 0, 0, 0], ["Fe", "4i", 0.1778, 0, 0.6277], ["I", "4i", 0.1817, 0, 0.2658], ["I", "4i", 0.3356, 0, 0.7635], ["I", "8j", 0.0925, 0.2435, 0.7341]], "relaxed_in": "r²SCAN+U+rVV10 (U = 2.5 eV on Fe)", "starting_structure": "a calculated one from the Alexandria database"}, "values": {"filled_shells": {"Pb 6s": {"electrons_per_atom": 2.0, "centre_eV": -6.95, "lower_mark_eV": -8.7, "upper_mark_eV": -1.4}, "Pb 6p": {"electrons_per_atom": 1.6, "centre_eV": null, "lower_mark_eV": null, "upper_mark_eV": -1.2}, "Fe 3d": {"electrons_per_atom": 6.1, "centre_eV": -5.5, "lower_mark_eV": -6.2, "upper_mark_eV": -1.4}, "I 5p": {"electrons_per_atom": 5.3, "centre_eV": -1.51, "lower_mark_eV": -3.2, "upper_mark_eV": -0.3}}, "shares_within_0.3_eV_of_the_valence_band_top_percent": {"I 5p": 92, "Fe 3d": 4, "Pb 6s": 3, "the rest": 1}, "shares_within_0.3_eV_of_the_conduction_band_bottom_percent": {"Fe 3d": 67, "I 5p": 29, "Pb 6p": 1, "the rest": 3}, "shares_of_the_highest_filled_state_percent": {"I 5p": 91, "Pb 6s": 7, "Fe 3d": 2, "the rest": 1}, "shares_of_the_lowest_empty_state_percent": {"Fe 3d": 67, "I 5p": 28, "Pb 6p": 1, "the rest": 3}}, "ground_state": {"method": "r²SCAN+U+rVV10", "program": "our DFT code", "energy_above_hull_meV_per_atom": 80, "magnetic_order": "antiferromagnetic"}, "notes_on_the_results": {"notes": ["Part of Pb 6p lies far down, among the s bands, which pull its lower mark down to −11.8 eV, and can pull its centre too, which comes out at −3.40 eV, so neither is given as a value.", "The remaining notes are on the crystal's structure and ground state.", "The crystal's relaxation moved far from the starting structure.", "The ground state's band edges weren't searched for again with spin–orbit coupling, so its gap with that may be too wide."]}, "run_times": {"this_property": ["Our DFT code, r²SCAN+U+rVV10 single point with density of states (22 atoms, 36 k-points, 224-point k-mesh for the density of states, spin-polarised): 8.4 min on 16 vCPUs (Intel Xeon)."]}}